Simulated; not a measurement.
{"formula": "TiNi2In5", "space_group": "I4/mmm", "property": "electric field gradients and quadrupole couplings", "method": {"name": "r²SCAN", "program": "our DFT code", "known_error": "In our tests on 74 crystals, none a known magnet or with a U, 83 quadrupole couplings lay typically 10% from the measured ones, but small ones can be far off, and in four salts with nearly degenerate d orbitals Fe's Mössbauer splittings were mostly 1.6 to 3 times too large."}, "notes": ["The gradients are for atoms at rest. Vzz is the tensor's principal value of largest size. A coupling is the size of eQVzz/h, for the isotope's tabulated quadrupole moment Q (Stone, IAEA, INDC(NDS)-0833, 2021). A site's number counts its element's sites in the structure's order.", "Spin–orbit coupling is left out, which can move the gradients at and beside In. In our tests it moved some heavy elements' by next to nothing, and Bi's in Bi₂Se₃ by over half.", "The gradient at Ni is less sure than the known error says. In our repeats of gradients over 0.3 × 10²¹ V/m² that passed our other checks, our DFT code's and VASP's sizes differed by over a quarter at 17 of 48 sites of Ni and 12 of 44 of Ir, against 4% of all others.", "The gradients are those of the magnetic state, whose order, uneven filling of the orbitals or slight distortion can give a site a gradient or an asymmetry that the structure's symmetry forbids. Where it makes a site's atoms differ, the largest is given. An NQR line leaves out the hyperfine field of that order, which would split it."], "caution": "Some of these results are doubtful; see the notes after them.", "values": {"sites": {"Ti": {"Vzz_1e21_V_per_m2": -0.69, "asymmetry": 0.0, "isotope": "49Ti", "quadrupole_coupling_size_MHz": 4.11, "highest_NQR_line_MHz": 0.88}, "Ni": {"Vzz_1e21_V_per_m2": 0.31, "asymmetry": 0.0, "isotope": "61Ni", "quadrupole_coupling_size_MHz": 1.22, "highest_NQR_line_MHz": 0.612}, "In1": {"Vzz_1e21_V_per_m2": 13.9, "asymmetry": 0.0, "Vzz_axis": "along c", "isotope": "115In", "quadrupole_coupling_size_MHz": 260, "highest_NQR_line_MHz": 43.4}, "In2": {"Vzz_1e21_V_per_m2": 5.98, "asymmetry": 0.37, "Vzz_axis": "at right angles to c", "isotope": "115In", "quadrupole_coupling_size_MHz": 112, "highest_NQR_line_MHz": 18.4}}}, "structure": {"cell": {"a": 4.281, "c": 15.763}, "sites": [["Ti", "2a", 0, 0, 0], ["Ni", "4e", 0, 0, 0.2432], ["In", "2b", 0, 0, 0.5], ["In", "8g", 0, 0.5, 0.1459]], "relaxed_in": "r²SCAN", "starting_structure": "a guess, made by putting other elements into a structure that a learned potential had relaxed, and scaling its cell"}, "ground_state": {"method": "r²SCAN", "program": "our DFT code", "energy_above_hull_meV_per_atom": 121, "magnetic_order": "antiferromagnetic", "kind_of_order_is_decided_in_this_method": false}, "notes_on_the_results": {"notes": ["By Löwdin's projections, In1's p orbital along the axis of Vzz holds 0.56 electrons, and the two across it 0.78 each on average; In2's p orbital along the axis of Vzz holds 0.70 electrons, and the two across it 0.80 each on average. These counts move charge from anions to cations, so they compare only between sites with like neighbours, and to about 0.03 electron. In our tests such counts followed large changes of a gradient, but not always those of about 10%.", "At Ti and Ni, a coarser mesh of k-points may change the gradient by up to a quarter, or by 0.04 × 10²¹ V/m² where it is small.", "The remaining notes are on the crystal's structure and ground state.", "The magnetic order is undecided, since the lowest states are too close to rank with confidence. DFT often gives a metal weak moments that the real one lacks, so this one's may not be real."]}, "run_times": {"this_property": ["Our DFT code, r²SCAN single point with electric field gradients, 2 runs (16 atoms, spin-polarised): 31 s (288 k-points) and 49 s (676 k-points) on 16 vCPUs (AMD EPYC).", "Our DFT code, r²SCAN single point (16 atoms, 288 k-points, spin-polarised): 39 s on 16 vCPUs (AMD EPYC).", "Together these used 32 vCPU-minutes."]}}